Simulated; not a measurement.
{"formula": "Ba2RhZnN", "space_group": "P2_1/m", "property": "optical response and colour of a metal", "method": {"name": "r²SCAN+rVV10", "program": "dft", "known_error": "In our tests on 21 metals, its reflectance near 633 nm missed the measured one by 4 percentage points in the median, but by 19 to 28 in copper, TiN and AuAl₂, and in an earlier test by 38 in VN."}, "notes": ["The spectrum is that of independent particles, without local fields or spin–orbit coupling. The free electrons' damping isn't calculated, but taken as 0.1 eV. The transitions between bands are smeared by 0.1 eV, and their lifetimes, which would smooth peaks and dips, are left out.", "A reflectance is a flat surface's at normal incidence, and the colour is that of its mirror reflection in daylight. They and ε are means over polarisations. The film is free-standing and has that mean ε, and the sunlight is AM1.5G. The sphere is far smaller than the wavelength, and a value for a range is a mean over photon energy."], "structure": {"cell": {"a": 7.012, "b": 4.209, "c": 9.41, "beta": 111.88}, "sites": [["Ba", "2e", 0.2099, 0.25, 0.3776], ["Ba", "2e", 0.2167, 0.25, 0.97], ["Rh", "2e", 0.51, 0.25, 0.7467], ["Zn", "2e", 0.6767, 0.25, 0.3002], ["N", "2e", 0.8037, 0.25, 0.8283]], "relaxed_in": "r²SCAN+rVV10", "starting_structure": "a calculated one from the Alexandria database"}, "values": {"unscreened_plasma_energy_of_free_electrons_eV": null, "polarisation_of_plasmon_and_onset": "none, as they are those of the mean ε", "lowest_plasmon_eV": null, "interband_onset_eV": null, "reflectance_percent": {"450 nm": 41, "550 nm": 39, "633 nm": 40, "650 nm": 41}, "permittivity_at_633_nm": {"ε1": 1.7, "ε2": 11}, "interband_ε2": {"0.5 eV": 16, "0.75 eV": 11, "1 eV": 8.5, "1.25 eV": 10, "1.5 eV": 17, "2 eV": 11, "3 eV": 8.5, "5 eV": 3.9}, "colour_CIELAB": {"L*": 69, "a*": 1, "b*": -1, "C*": 1}, "sunlight_absorbed_by_an_opaque_piece_percent": 59, "daylight_through_a_10_nm_film_percent": 40, "width_of_hyperbolic_range_eV": 0.0, "absorption_of_a_small_sphere_in_water_um2_per_um3": {"400 to 700 nm": 18, "700 to 1350 nm": 4.8}, "mean_interband_ε2_from_800_to_2500_nm": 11}, "ground_state": {"method": "r²SCAN+rVV10", "program": "dft", "energy_above_hull_meV_per_atom": 92, "magnetic_order": "none"}, "notes_on_the_results": {"notes": ["In this method it is a semimetal, whose few free carriers depend on how the Fermi level is smeared. Their plasma energy comes out about 0.9 eV (1.3 along b, 0.6 at 55° from a and 0.5 at 33° from c), which is too rough to count as a value, and the plasmon gets none either.", "Up to 8 eV, the mean ε₂ of the transitions between bands has local peaks of 19 at 1.6 eV and 5.7 at 5.8 eV. It is already over 1 at 0.3 eV, the lowest energy that is looked at, so no onset is given.", "At 633 nm, by axis, ε is −4.9 + 18i along b, 4.2 + 10i at 41° from a and 5.9 + 5.4i at 19° from c. Depending on the polarisation, the reflectance runs from 25 to 58%, a contrast of 32 points by the unrounded values.", "Between 0.5 and 5 eV, a small sphere of it in water absorbs with its most prominent peak at 3.76 eV, where its cross-section for each volume is 54 μm² per μm³ and ε is −1.1 + 3.6i for the polarisation that absorbs most. By 5 eV that cross-section has risen further, to 74. The sphere's plasmon needs ε₁ near −3.5 and a small ε₂.", "From 1.73 eV to 3.92 eV, ε₁ is negative for one polarisation and positive for another, and that is the widest of several such stretches. But to count as hyperbolic it has to be larger in size than ε₂ in both, and no such range is 0.05 eV wide. Within that stretch it comes nearest at 2.85 eV, where ε is −5.1 + 6.8i along b and 4.6 + 6.2i at 11° from c."]}, "run_times": {"this_property": ["r²SCAN+rVV10 single point with independent-particle optics (10 atoms, 240 k-points, 120-point k-mesh for the optics, 156 bands, k·p interpolation between the k-points): 29 s on 16 vCPUs (AMD EPYC)."]}}